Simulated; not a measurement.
{"formula": "Y4N2Se2S", "space_group": "C2/m", "property": "Seebeck coefficient against doping and temperature", "of": {"carriers": "electrons"}, "method": {"name": "Boltzmann equation at a constant relaxation time, on r²SCAN's bands with spin–orbit coupling", "program": "The DFT code and BoltzTraP2 26.3.1", "known_error": "In our only tests with gaps over 1 eV in r²SCAN, on three oxides and TiCoSb, whose gaps reach 2.2 eV, it fell short of all 14 measured coefficients, typically by a third."}, "notes": ["Each mass is that of one parabolic band with as many electrons and the same conductivity or Seebeck coefficient.", "While one sign of carrier conducts, the coefficient depends on how the relaxation time changes with energy, and not on its length. The second set of values has scattering in proportion to the density of states, which in doped crystals missed measurements by more, nearly always falling short, and sometimes had the wrong sign.", "The highest power factor is sought among the dopings of 10¹⁷ to 10²¹ per cm³ that give the coefficient the carriers' own sign, and leave the Fermi level within 0.5 eV of the gap.", "Doping only moves the Fermi level in the static crystal's bands, which is crude at 10²¹ per cm³. Phonon drag and polarons are left out, and whether the crystal can be so doped or so heated isn't calculated.", "The remaining notes are on the crystal's structure and ground state.", "The gap in r²SCAN is typically 20 to 30% too narrow, by our tests."], "caution": "Some of these results are doubtful; see the notes after them.", "structure": {"cell": {"a": 13.254, "b": 3.905, "c": 10.077, "beta": 129.8}, "sites": [["Y", "4i", 0.241, 0, 0.3561], ["Y", "4i", 0.4415, 0, 0.1438], ["N", "4i", 0.3531, 0, 0.6403], ["Se", "4i", 0.165, 0, 0.7725], ["S", "2a", 0, 0, 0]], "relaxed_in": "r²SCAN", "starting_structure": "a calculated one, made by putting other elements into a structure from the Materials Project or the Crystallography Open Database and relaxing it with the learned potential PET-OMat"}, "values": {"net_doping_per_cm3": [1e+18, 1e+19, 1e+20, 1e+21], "seebeck_coefficient_microvolt_per_K": {"300 K": [-588, -390, -196, -32], "600 K": [-649, -450, -252, -63], "900 K": [-680, -482, -283, -87]}, "seebeck_coefficient_with_scattering_by_density_of_states_microvolt_per_K": {"300 K": [-566, -370, -187, -26], "600 K": [-644, -446, -250, -59], "900 K": [-678, -480, -282, -88]}, "seebeck_coefficient_by_axis_microvolt_per_K": {"best conducting": {"300 K": [-589, -391, -196, -34], "600 K": [-650, -451, -253, -67], "900 K": [-682, -484, -286, -92]}, "second": {"300 K": [-594, -396, -205, -27], "600 K": [-654, -456, -257, -46], "900 K": [-676, -478, -278, -64]}, "third": {"300 K": [-534, -336, -141, -11], "600 K": [-593, -395, -197, -32], "900 K": [-630, -432, -235, -72]}}, "conductivity_over_relaxation_time_1e18_per_ohm_m_s": {"300 K": [0.029, 0.29, 2.8, 26], "600 K": [0.028, 0.28, 2.7, 25], "900 K": [0.027, 0.27, 2.6, 24]}, "conductivity_over_relaxation_time_by_axis_1e18_per_ohm_m_s": {"best conducting": {"300 K": [0.068, 0.68, 6.8, 62], "600 K": [0.066, 0.66, 6.6, 61], "900 K": [0.064, 0.64, 6.4, 60]}, "second": {"300 K": [0.014, 0.14, 1.4, 15], "600 K": [0.014, 0.14, 1.4, 13], "900 K": [0.014, 0.14, 1.4, 12]}, "third": {"300 K": [0.0038, 0.037, 0.31, 0.97], "600 K": [0.0023, 0.023, 0.21, 0.94], "900 K": [0.0017, 0.017, 0.16, 0.92]}}, "undoped_seebeck_coefficient_microvolt_per_K": {"900 K": -97}, "undoped_seebeck_coefficient_with_scattering_by_density_of_states_microvolt_per_K": {"900 K": -82}, "undoped_seebeck_coefficient_by_axis_microvolt_per_K": {"best conducting": {"900 K": -679}, "second": {"900 K": 1097}, "third": {"900 K": -562}}, "undoped_conductivity_over_relaxation_time_1e18_per_ohm_m_s": {"900 K": 0.00015}, "undoped_conductivity_over_relaxation_time_by_axis_1e18_per_ohm_m_s": {"best conducting": {"900 K": 0.00024}, "second": {"900 K": 0.00014}, "third": {"900 K": 5.5e-05}}, "undoped_carriers_of_each_sign_per_cm3": {"900 K": 3000000000000000.0}, "fermi_level_above_the_conduction_band_bottom_eV": {"300 K": [-0.11, -0.05, 0.02, 0.21], "600 K": [-0.28, -0.16, -0.03, 0.2], "900 K": [-0.45, -0.27, -0.09, 0.2]}, "conductivity_mass_in_electron_masses": {"300 K": [0.98, 0.99, 1.0, 1.1], "600 K": [1.0, 1.0, 1.0, 1.1], "900 K": [1.1, 1.1, 1.1, 1.2]}, "seebeck_mass_in_electron_masses": {"300 K": [2.1, 2.1, 2.0, 1.1], "600 K": [1.7, 1.7, 1.6, 1.1], "900 K": [1.4, 1.4, 1.4, 1.0]}, "highest_power_factor_over_relaxation_time_1e10_W_per_m_K2_s": {"300 K": 11, "600 K": 20, "900 K": 28}, "doping_at_that_power_factor_per_cm3": {"300 K": 1e+20, "600 K": 3e+20, "900 K": 3e+20}, "seebeck_coefficient_at_that_power_factor_microvolt_per_K": {"300 K": -164, "600 K": -173, "900 K": -177}, "gap_of_these_bands_eV": 1.78}, "ground_state": {"method": "r²SCAN", "program": "dft", "energy_above_hull_meV_per_atom": 0, "magnetic_order": "none"}, "notes_on_the_results": {"notes": ["The bands have a gap of 1.78 eV, against a gap of 1.78 eV without spin–orbit coupling.", "Within 0.3 eV of their bottom, the conduction bands have minima at the zone-boundary point k = (1, 0, 0) (one valley). Here k is in the reciprocal axes of the conventional cell. Valleys with a barrier of under 15 meV between them count as one. Where two bands cross, the interpolation can make the crossing look like a valley.", "The sums count the calculated bands' states within 1.2 eV of the band edges, with BoltzTraP2's limit on the Fermi function's argument (fd._FD_XMAX) set to 60. For the second set, our script finds the mean squared velocity at each energy in bins of 0.005 meV, on up to eight randomly shifted k-meshes.", "BoltzTraP2 interpolated the bands from 360 k-points that symmetry leaves distinct, and misses further points near the edges by about 1 meV. As a check, the sums were repeated with those further points in the interpolation, with other random shifts. That changes the given tables of Seebeck coefficients and conductivities by 1% or less, with a coefficient's size taken as at least 86 μV/K and at most 500.", "The undoped values hang on the gap, and the coefficient above all on the assumption that electrons and holes have the same relaxation time. At 900 K they hold only for a perfect crystal, since a real one's defects can outnumber so few carriers. At 300 and 600 K so few carriers cross the gap that they aren't given.", "The values without an axis are for grains of all orientations side by side. In so low a symmetry the axes are the conductivity's principal ones, which are found anew at each doping and temperature. It can conduct under 5% as well along the third as it does at best, so the coefficient there is of little use."]}, "run_times": {"this_property": ["r²SCAN+SOC single point with band energies, 3 runs (9 atoms, 48 k-points): from 10 s (bands at 58 k-points) to 32 s (bands at 169 k-points) on 16 vCPUs (AMD EPYC), summing to 73 s.", "BoltzTraP2, band interpolation and Boltzmann transport, 2 runs (9 atoms, 7 bands): 21 s (396 irreducible k-points) and 22 s (360 irreducible k-points) on 4 vCPUs (AMD EPYC).", "BoltzTraP2, band interpolation and search for valleys (9 atoms, 7 bands, 360 irreducible k-points): 3 s on 4 vCPUs (Intel Xeon).", "Together these used 23 vCPU-minutes."]}}